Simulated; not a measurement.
{"formula": "Y4C7", "space_group": "P2_1/c", "property": "self-trapping of a carrier as a small polaron", "of": {"carrier": "hole"}, "method": {"name": "r²SCAN supercell at one k-point, searched from several distortions in PBEsol, with the carrier's self-interaction avoided by taking its energy from an orbital of the distorted, neutral cell and its forces from a run with a twentieth of it", "program": "VASP 6.6.1, with our DFT code for the permittivities", "known_error": "In 34 cases in oxides and halides, of which only three were free holes, it agreed with measurement on whether a carrier traps itself."}, "notes": ["A starting distortion around a single atom was calculated for C and Y.", "Only a few of the crystal's bonds and sites were distorted, so a trap elsewhere isn't ruled out.", "The remaining notes are on the crystal's structure and ground state.", "In an intermetallic compound, boride, carbide or silicide of a transition metal, the gap in r²SCAN can be too wide as well as too narrow."], "structure": {"cell": {"a": 3.708, "b": 12.607, "c": 13.778, "beta": 98.74}, "sites": [["Y", "4e", 0.1247, 0.0392, 0.3817], ["Y", "4e", 0.1326, 0.1959, 0.7896], ["Y", "4e", 0.2642, 0.7373, 0.4924], ["Y", "4e", 0.3008, 0.015, 0.1077], ["C", "4e", 0.1674, 0.6405, 0.3243], ["C", "4e", 0.2084, 0.1169, 0.95], ["C", "4e", 0.2456, 0.1101, 0.5484], ["C", "4e", 0.3033, 0.6515, 0.243], ["C", "4e", 0.3749, 0.671, 0.1521], ["C", "4e", 0.4099, 0.5837, 0.7714], ["C", "4e", 0.4147, 0.1043, 0.6396]], "relaxed_in": "r²SCAN", "starting_structure": "a calculated one from the Materials Project"}, "values": {"trapping_energy_eV": 0.0}, "ground_state": {"method": "r²SCAN", "program": "our DFT code", "energy_above_hull_meV_per_atom": 0, "magnetic_order": "none"}, "notes_on_the_results": {"notes": ["The supercell has 132 atoms, and its images lie 11.1 Å apart. In that cell, at one mean-value k-point, away from Γ, VASP relaxed five starting distortions with PBEsol, in which none bound the hole, and then the likeliest of them with r²SCAN. In r²SCAN, at that k-point, the undistorted cell's highest filled orbital is 58% on C and 42% on Y, counting only what lies within spheres about the atoms.", "No self-trapped hole was found. From the likeliest starting structure it spread too far to count as localised in both functionals, even when the forces that it exerts on the atoms were artificially increased. So the trapping energy is given as 0. A large polaron, wider than the cell, isn't ruled out."]}, "run_times": {"this_property": ["Our DFT code, r²SCAN single point (44 atoms, 16 k-points): 45 s on 4 vCPUs (Intel Xeon Platinum 8259CL).", "Our DFT code, r²SCAN DFPT Γ-point phonons, permittivity and Born charges with their ground state (44 atoms, 40 k-points, further k-points of its own for the field's response): 7.5 min on 16 vCPUs (AMD EPYC).", "pydefect, finite-size charge corrections, 2 runs: 5 s each on 4 vCPUs (AMD EPYC)."]}}